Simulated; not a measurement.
{"formula": "TiCo", "space_group": "Pm-3m", "property": "the elastic constants, and the bulk, shear and Young's moduli", "method": {"name": "small strains, starting from the crystal as relaxed in r²SCAN", "program": "our DFT code", "run_in": "r²SCAN", "as_run": ["Our DFT code strained the relaxed crystal, in r²SCAN."], "in_general": "The cell is strained slightly along each independent direction, its atoms are relaxed, and the elastic constants are read from the stresses, in the ground state's own method and magnetic order. The moduli are Hill's means for a dense polycrystal at 0 K. They say how a perfect crystal gives at first, and nothing of when it yields or breaks. Our DFT code, VASP or ABINIT gives the forces and stresses, and our own scripts fit the constants to them. Outside our DFT code they also relax the atoms, and they correct VASP's stress for its cutoff."}, "notes": ["Our DFT code strained the relaxed crystal, in r²SCAN."], "structure": {"cell": {"a": 2.988}, "sites": [["Ti", "1a", 0, 0, 0], ["Co", "1b", 0.5, 0.5, 0.5]], "relaxed_in": "r²SCAN", "starting_structure": "a calculated one from the Materials Project"}, "values": {"bulk_modulus_in_GPa": 161, "shear_modulus_in_GPa": 90, "Young's_modulus_in_GPa": 227}, "notes_on_the_results": {"notes": ["Elastic constants in GPa (atoms relaxed under strains of about 2%): C₁₁ = 277, C₁₂ = 102, C₄₄ = 91.5.", "A polycrystal, by Hill's mean: bulk modulus 161 GPa, shear modulus 89.8 GPa, Young's modulus 227 GPa, Poisson's ratio 0.26."]}, "run_times": {"this_calculation": ["Our DFT code, r²SCAN relaxation in a fixed cell for the elastic constants, 3 runs (2 atoms, 27×27×27 k-mesh, spin-polarised, 1 step): 80 s to 4.5 min each on 4 vCPUs (Intel Xeon), summing to 9.3 min."]}}